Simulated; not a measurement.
{"formula": "RaCuOsO5", "space_group": "C2/c", "property": "magnetic ground state among collinear orders", "method": {"name": "r²SCAN+U (U = 3 eV on Cu)", "program": "dft", "known_error": "It can choose the wrong order, or give one to a crystal that really has none, and on three antiferromagnets of divalent Cu in our tests, r²SCAN with a U made the strongest coupling 1.3 to 1.9 times the measured one."}, "notes": ["The moments are spins alone, and a site's is that within a sphere whose radius is about 0.4 of its atom's shortest bond.", "A label such as O2 counts that element's sites, in the structure's order.", "The values with spin–orbit coupling rest on a further run, with no atom moved and the spins started along c. All the others leave it out.", "Nearly all the compounds of Ra from which the hull is built are copies of like elements' compounds, so a missing competing phase is likelier than usual."], "caution": "Some of these results are doubtful; see the notes after them.", "structure": {"cell": {"a": 6.739, "b": 9.639, "c": 7.338, "beta": 107.78}, "sites": [["Ra", "4e", 0, 0.3398, 0.25], ["Cu", "4e", 0, 0.6881, 0.25], ["Os", "4a", 0, 0, 0], ["O", "4e", 0, 0.0498, 0.25], ["O", "8f", 0.087, 0.1793, 0.5847], ["O", "8f", 0.22, 0.4376, 0.9351]], "relaxed_in": "r²SCAN+U (U = 3 eV on Cu)", "starting_structure": "a guess, made by putting other elements into another crystal's structure, with its cell estimated from like compounds, by learned potentials and a fit to DFT's volumes"}, "values": {"magnetic_order": "antiferromagnetic", "kind_of_order_is_decided_in_this_method": true, "net_moment_μB_per_formula_unit": 0.0, "site_moments_μB": {"Os": [0.29, -0.29], "O2": [0.05, -0.05], "O3": [0.1, -0.1]}, "with_spin_orbit": {"sizes_of_spin_moments_μB": {"Os": 0.24}}, "without_it_on_the_same_k_points": {"sizes_of_spin_moments_μB": {"Os": 0.3}}, "list_of_orders": [{"order": "the ground state's order (spins opposed in none of the Os–Os pairs at 3.66 Å and all at 5.87 Å)", "energy_meV_per_magnetic_atom": -14.0}, {"order": "no moments", "energy_meV_per_magnetic_atom": 0}, {"order": "parallel spins", "energy_meV_per_magnetic_atom": 3.1}]}, "ground_state": {"method": "r²SCAN+U", "program": "dft", "energy_above_hull_meV_per_atom": 52}, "notes_on_the_results": {"notes": ["By their coarse meshes of k-points, the list's energies can be several meV off.", "Spins are parallel out to 3.67 Å, and opposed in all of the Os–Os pairs at 5.88 Å and in all at 6.36 Å. The spins form alternating (010) layers, 4.8 Å apart. The pairs that O bridges at over 140° are Os–O–Os at 3.67 Å (151°), all parallel.", "This is the lowest state found from nine collinear starts. The list's distances and energies, per Os, are from rougher runs with fewer k-points, on the structure relaxed from parallel spins. With the two compared states relaxed and with the full k-points, this state lies 19.5 meV per Os below the state without moments.", "The crystal comes out as a metal with its U, which suits insulators: a U favours moments, and an order of charges or orbitals that would open a gap can be missed.", "Spin–orbit coupling takes the ground state's density of states at the Fermi level from 0.19 to 0.28 per eV per atom."]}}